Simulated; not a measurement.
{"series": "Reduction of V(IV) with n × chloride, at a net charge of +1 − n, to V(III), with a proton for each electron", "what_changes": "the number of ligands, n", "about": "These values are gathered from the members' own records, and the series may have further members that aren't given here. A pair of members is compared in the methods that have both. The methods disagree on it if two put it in opposite orders, each by more than any stated margin, and it's otherwise too close to tell if one is within that margin. Signs are counted likewise. A percentage is null where the mean size is within the margin. Agreement between methods doesn't show that they're right.", "quantities": [{"quantity": "standard potential against the hydrogen electrode, in V, with 12 outer waters", "methods_and_checks": ["Single points in def2-TZVPD and SMD water, with any CCSD(T) in a local approximation (DLPNO) and near its basis limit, on B3LYP-D4's structures and vibrations of the lowest forms that a learned potential proposed, at 25 °C. Any CCSD(T) has ωB97M-V's outer waters. All methods share their arrangements, which scatter by about 6 kJ/mol a solute, so small differences between members may be chance. Against 76 potentials that were measured, or follow from measured constants, ωB97M-V's values with 12 outer waters were 0.20 V off on average (34% of their mean size), with a mean error of +0.12. The other methods' average misses were: PBE0-D3(BJ) 0.19, r²SCAN-D4 0.31, CCSD(T) 0.08 (on 12). Between like-charged cases that differ only in the ion or the ligand, the 104 changes were off by 35% of their measured mean size, and 96% of the 83 of 0.2 V or more had the right sign. Within one oxidation state, the 46 changes were off by 14% of their measured mean size, and 100% of the 35 of 0.2 V or more had the right sign. The check of ωB97M-V, whose marks were 0.3 V, 50% and 85%, was passed."], "members": [{"member": "n = 1", "note": "[VOCl(OH)(H₂O)₂] + H₂O + H⁺ + e⁻ ⇌ [VCl(OH)₂(H₂O)₃].", "ωB97M-V": 0.58, "PBE0-D3(BJ)": 0.34, "r²SCAN-D4": 0.0}, {"member": "n = 2", "note": "[VOCl₂(OH)(H₂O)]⁻ + H₂O + H⁺ + e⁻ ⇌ [VCl₂(OH)₂(H₂O)₂]⁻.", "ωB97M-V": 0.67, "PBE0-D3(BJ)": 0.47, "r²SCAN-D4": 0.12}], "agreement": {"margin": 0.05, "all methods": {"on_each_member's_sign": {"agree": 1, "disagree": 0, "too_close_to_tell": 1}, "on_each_pair's_order": {"agree": 1, "disagree": 0}}, "PBE0-D3(BJ) against ωB97M-V": {"on_each_member's_sign": {"agree": 2, "disagree": 0}, "on_each_pair's_order": {"agree": 1, "disagree": 0}, "mean_difference": -0.22, "mean_absolute_difference_as_percent_of_the_mean_size": 35.2, "mean_absolute_difference_in_changes_between_members_as_percent_of_their_mean_size": 44.4}, "r²SCAN-D4 against ωB97M-V": {"on_each_member's_sign": {"agree": 1, "disagree": 0, "too_close_to_tell": 1}, "on_each_pair's_order": {"agree": 1, "disagree": 0}, "mean_difference": -0.565, "mean_absolute_difference_as_percent_of_the_mean_size": 90.4, "mean_absolute_difference_in_changes_between_members_as_percent_of_their_mean_size": 33.3}}}, {"quantity": "standard potential against the hydrogen electrode, in V, with no outer waters", "methods_and_checks": ["Single points in def2-TZVPD and SMD water, with any CCSD(T) in a local approximation (DLPNO) and near its basis limit, on B3LYP-D4's structures and vibrations of the lowest forms that a learned potential proposed, at 25 °C. Each species' form was chosen by ωB97M-V, allowing for outer waters, and so needn't be its lowest without them, or in another method. Against 76 potentials that were measured, or follow from measured constants, ωB97M-V's values with no outer waters were 0.47 V off on average (83% of their mean size), with a mean error of +0.43. The other methods' average misses were: PBE0-D3(BJ) 0.36, r²SCAN-D4 0.27, LC-ωPBE-D3(BJ) 0.44, CCSD(T) 0.29 (on 12). Between like-charged cases that differ only in the ion or the ligand, the 104 changes were off by 29% of their measured mean size, and 99% of the 83 of 0.2 V or more had the right sign. Within one oxidation state, the 46 changes were off by 18% of their measured mean size, and 100% of the 35 of 0.2 V or more had the right sign. The check of ωB97M-V, whose marks were 0.3 V, 50% and 85%, was missed."], "members": [{"member": "n = 1", "note": "[VOCl(OH)(H₂O)₂] + H₂O + H⁺ + e⁻ ⇌ [VCl(OH)₂(H₂O)₃].", "ωB97M-V": 0.5, "PBE0-D3(BJ)": 0.34, "r²SCAN-D4": -0.05, "LC-ωPBE-D3(BJ)": 0.44}, {"member": "n = 2", "note": "[VOCl₂(OH)(H₂O)]⁻ + H₂O + H⁺ + e⁻ ⇌ [VCl₂(OH)₂(H₂O)₂]⁻.", "ωB97M-V": 0.33, "PBE0-D3(BJ)": 0.15, "r²SCAN-D4": -0.24, "LC-ωPBE-D3(BJ)": 0.27}], "agreement": {"margin": 0.05, "all methods": {"on_each_member's_sign": {"agree": 0, "disagree": 1, "too_close_to_tell": 1}, "on_each_pair's_order": {"agree": 1, "disagree": 0}}, "PBE0-D3(BJ) against ωB97M-V": {"on_each_member's_sign": {"agree": 2, "disagree": 0}, "on_each_pair's_order": {"agree": 1, "disagree": 0}, "mean_difference": -0.17, "mean_absolute_difference_as_percent_of_the_mean_size": 41.0, "mean_absolute_difference_in_changes_between_members_as_percent_of_their_mean_size": 11.8}, "r²SCAN-D4 against ωB97M-V": {"on_each_member's_sign": {"agree": 0, "disagree": 1, "too_close_to_tell": 1}, "on_each_pair's_order": {"agree": 1, "disagree": 0}, "mean_difference": -0.56, "mean_absolute_difference_as_percent_of_the_mean_size": 134.9, "mean_absolute_difference_in_changes_between_members_as_percent_of_their_mean_size": 11.8}, "LC-ωPBE-D3(BJ) against ωB97M-V": {"on_each_member's_sign": {"agree": 2, "disagree": 0}, "on_each_pair's_order": {"agree": 1, "disagree": 0}, "mean_difference": -0.06, "mean_absolute_difference_as_percent_of_the_mean_size": 14.5, "mean_absolute_difference_in_changes_between_members_as_percent_of_their_mean_size": 0.0}}}]}